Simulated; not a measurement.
{"formula": "Sn2SiS4", "space_group": "Cm", "property": "spin–orbit splittings at the band edges", "method": {"name": "r²SCAN with spin–orbit coupling", "program": "dft", "known_error": "In our tests on 11 semiconductors with no atom heavier than tellurium, r²SCAN's split-off energies were typically 5% under the measured ones (in Carrier and Wei, arXiv:cond-mat/0403409), while its gaps are usually too narrow, and its spin splittings have had only one test against measurement (Sakano et al., arXiv:1205.3005)."}, "notes": ["The bands, and so the gap, were made self-consistent with spin–orbit coupling, with no atom moved.", "Coordinates of k are in the reciprocal axes of the conventional cell."], "caution": "The crystal's structure or ground state is in some doubt; see the notes after the results.", "values": {"r²SCAN_gap_without_the_coupling_eV": 1.07, "r²SCAN_gap_with_the_coupling_eV": 1.06, "valence_top_at": "zone-boundary point k = (1, 0, 0)", "conduction_bottom_at": "near k = (0.17, 0, 0.25)", "valence_spin_splitting_meV": 0, "valence_spin_splitting_coefficient_α_eV_Å": 0.06, "conduction_spin_splitting_meV": 3}, "measured": ["Measured on SiSn2S4 (monoclinic, P21/c): band gap 2.0 eV."], "structure": {"cell": {"a": 8.311, "b": 7.556, "c": 5.852, "beta": 111.64}, "sites": [["Sn", "4b", 0, 0.2307, 0], ["Si", "2a", 0.4016, 0, 0.5425], ["S", "2a", 0.2609, 0, 0.7834], ["S", "2a", 0.6582, 0, 0.8257], ["S", "4b", 0.3585, 0.2442, 0.3571]], "relaxed_in": "r²SCAN+rVV10", "starting_structure": "a calculated one from the Alexandria database"}, "ground_state": {"method": "r²SCAN+rVV10", "program": "dft", "energy_above_hull_meV_per_atom": 106, "magnetic_order": "none"}, "notes_on_the_results": {"notes": ["Without the coupling, neither edge is a threefold level that lies clear of the other bands, so no split-off energy is given.", "Spins at the valence edge: the band's two branches lie within 1 meV of each other. Near the zone-boundary point k = (1, 0, 0) they part by 2αk, with a linear coefficient α of 0.06 eV Å roughly along [3 0 −1], under 0.05 along [0 1 0], and next to nothing at right angles to both. The spins circle round the point at right angles to k, in Rashba's pattern. Their component along any one axis makes up at most 78% of their squared length, with each direction of k weighted by its splitting squared. Rashba's pattern makes up 91% of the spins' squared length, with the same weights.", "Spins at the conduction edge: the band's two branches lie 3.3 meV apart. The edge is a valley away from the k-points at which time reversal makes them meet, so it has no linear coefficient. Of such points the band comes nearest to the edge at Γ, 168 meV higher, near which its branches part by 2αk, with α of 0.08 eV Å along [0 1 0] and next to nothing across it.", "The remaining notes are on the crystal's structure and ground state.", "Another structure of this formula, one built by analogy with a form of Pb₂SiSe₄, in space group P2_1/c, lies 102 meV per atom below the crystal.", "At its size, the gap in r²SCAN+rVV10 is typically 20 to 40% too narrow, by our tests, and can be under half the real one."]}, "run_times": {"this_property": ["r²SCAN single point, 2 runs (7 atoms): 8 s (48 k-points) and 19 s (245 k-points) on 4 vCPUs (Intel Xeon).", "r²SCAN single point with band energies, 3 runs (7 atoms, 48 k-points): from 8 s (bands at 20 k-points) to 15 s (bands at 114 k-points) on 4 vCPUs (Intel Xeon), summing to 34 s.", "r²SCAN+SOC single point with band energies (7 atoms, 48 k-points, with a search for the band edges over many further k-points): 17 s on 16 vCPUs (Intel Xeon).", "Together these used 8.6 vCPU-minutes."]}}